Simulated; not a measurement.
{"formula": "PdAg2Au8", "space_group": "C2/m", "property": "optical response and colour of a metal", "method": {"name": "r²SCAN", "program": "dft", "known_error": "In our tests on 21 metals, its reflectance near 633 nm missed the measured one by 4 percentage points in the median, but by 19 to 28 in copper, TiN and AuAl₂, and in an earlier test by 38 in VN."}, "notes": ["The spectrum is that of independent particles, without local fields or spin–orbit coupling. The free electrons' damping isn't calculated, but taken as 0.1 eV. The transitions between bands are smeared by 0.1 eV, and their lifetimes, which would smooth peaks and dips, are left out.", "A reflectance is a flat surface's at normal incidence, and the colour is that of its mirror reflection in daylight. They and ε are means over polarisations. The film is free-standing and has that mean ε, and the sunlight is AM1.5G. The sphere is far smaller than the wavelength, and a value for a range is a mean over photon energy.", "r²SCAN puts the filled d bands of Au too high, so any transitions from them begin too low, in a true metal by some tenths of an eV.", "The lowest plasmon is taken as the first energy at which ε₁ rises through zero with an ε₂ under 2, or under 5 if that zero is sharp."], "values": {"unscreened_plasma_energy_of_free_electrons_eV": 7.32, "least_unscreened_plasma_energy_over_polarisations_eV": 7.06, "polarisation_of_plasmon_and_onset": "none, as they are those of the mean ε", "lowest_plasmon_eV": null, "interband_onset_eV": null, "reflectance_percent": {"450 nm": 49, "550 nm": 58, "633 nm": 67, "650 nm": 69}, "permittivity_at_633_nm": {"ε1": -9.0, "ε2": 8.9}, "interband_ε2": {"0.5 eV": 54, "0.75 eV": 13, "1 eV": 6.4, "1.25 eV": 5.1, "1.5 eV": 6.2, "2 eV": 8.2, "3 eV": 7.8, "5 eV": 4.9}, "plasmonic_quality_−ε1/ε2_at_633_nm": 1.0, "colour_CIELAB": {"L*": 81, "a*": 4, "b*": 9, "C*": 10}, "sunlight_absorbed_by_an_opaque_piece_percent": 26, "daylight_through_a_10_nm_film_percent": 41, "width_of_hyperbolic_range_eV": 0.0, "absorption_of_a_small_sphere_in_water_um2_per_um3": {"400 to 700 nm": 29, "700 to 1350 nm": 3.2}, "mean_interband_ε2_from_800_to_2500_nm": 12}, "structure": {"cell": {"a": 14.754, "b": 4.107, "c": 6.462, "beta": 104.92}, "sites": [["Pd", "2a", 0, 0, 0], ["Ag", "4i", 0.2731, 0, 0.3636], ["Au", "4i", 0.091, 0, 0.4501], ["Au", "4i", 0.1804, 0, 0.9078], ["Au", "4i", 0.3641, 0, 0.8201], ["Au", "4i", 0.4552, 0, 0.2709]], "relaxed_in": "r²SCAN", "starting_structure": "a calculated one from the Alexandria database"}, "ground_state": {"method": "r²SCAN", "program": "dft", "energy_above_hull_meV_per_atom": 3, "magnetic_order": "none"}, "notes_on_the_results": {"notes": ["The free electrons' plasma energy is 7.32 eV (7.5 along b, 7.4 at 7° from c and 7.1 nearly perpendicular to the bc plane). The mean ε₁ first rises through zero at 5.64 eV, but with an ε₂ of 4.2 that is too damped to count as a plasmon. With such a loss a zero counts only if its width is under a fifth of its energy, and this one's width is more than that energy. The mean ε has no plasmon up to 24 eV.", "Up to 8 eV, the mean ε₂ of the transitions between bands has a local peak of 8.3 at 2.6 eV. It is already over 1 at 0.3 eV, the lowest energy that is looked at, so no onset is given.", "At 633 nm, depending on the polarisation, the reflectance runs from 65 to 69%, a contrast of 4 points.", "The absorption of a small sphere of it in water has no strong, clear peak between 0.5 and 5 eV, but rises to 79 μm² per μm³ by 5 eV. The sphere's plasmon needs ε₁ near −3.5 and a small ε₂.", "From 5.57 eV to 5.75 eV, ε₁ is negative for one polarisation and positive for another. But to count as hyperbolic it has to be larger in size than ε₂ in both, and no such range is 0.05 eV wide. Within that stretch it comes nearest at 5.67 eV, where ε is −0.11 + 4.1i at 25° from c and 0.10 + 4.2i along b."]}, "run_times": {"this_property": ["r²SCAN single point with independent-particle optics (11 atoms, 360 k-points, 180-point k-mesh for the optics, 169 bands, k·p interpolation between the k-points): 88 s on 16 vCPUs (AMD EPYC)."]}}